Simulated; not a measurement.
{"formula": "TiNi2Al3", "space_group": "P4/mmm", "property": "orbital make-up of the electronic states", "method": {"name": "r²SCAN, with Löwdin's projections of the states", "program": "our DFT code", "known_error": "In our tests on 61 crystals, our DFT code and VASP agreed within 0.05 eV on a centre and 1 point on a share nine times in ten, but another choice of orbitals often changes a share by 10 to 60% of itself, and typically moves a centre by 0.1 eV, or by 0.3 for an early metal's d and 0.7 for a metal's p."}, "notes": ["Our DFT code projects the states on free atoms' orbitals, made orthogonal by Löwdin's method, and our own script averages over energy, so counts and shares are approximate.", "A shell's centre is the mean energy of the middle 80% of its filled states, over all its element's atoms, and its marks are the means around their 10% and 90% points. Its count includes its share of the bonds, so a formally empty shell has one too.", "Energies are from the Fermi level, and states are counted down to −12 eV, or −17 for Ti 3d and Al 3p. A shell may have gaps between its marks, so its centre is a mean and needn't be a level. Weight in a distant band can pull a mark far out, and the centre too.", "Densities of states are of both spins, and are converged to about 5%, except beside narrow peaks and in dips. Those at the Fermi level are averaged over about 0.1 eV, so beside a steep edge they take in its tail.", "The rest of the states lies in shells that aren't named, such as most elements' outer s, or in no orbital, as between the atoms. Most metals' empty p shells aren't projected on, so their neighbours' counts and shares take in part of that weight."], "caution": "The crystal's structure or ground state is in some doubt; see the notes after the results.", "values": {"filled_shells": {"Ti 3d": {"electrons_per_atom": 3.0, "centre_eV": -1.35, "lower_mark_eV": -3.8, "upper_mark_eV": -0.2}, "Ni 3d": {"electrons_per_atom": 9.0, "centre_eV": -2.37, "lower_mark_eV": -4.0, "upper_mark_eV": -1.1}, "Al 3p": {"electrons_per_atom": 2.4, "centre_eV": -3.99, "lower_mark_eV": -7.9, "upper_mark_eV": -1.0}}, "states_at_the_fermi_level_per_eV_per_atom": 0.47, "mean_states_per_eV_per_atom_in_ranges_from_the_fermi_level": {"−1.5 to 0 eV": 0.62, "−0.3 to 0 eV": 0.59, "0 to 0.3 eV": 0.45, "0 to 1.5 eV": 0.36}, "shares_at_the_fermi_level_percent": {"Ti 3d": 35, "Ni 3d": 32, "Al 3p": 23, "the rest": 9}, "states_at_the_fermi_level_per_eV_per_atom_of_its_element": {"Ti 3d": 0.98, "Ni 3d": 0.46, "Al 3p": 0.22}}, "structure": {"cell": {"a": 2.853, "c": 9.694}, "sites": [["Ti", "1a", 0, 0, 0], ["Ni", "2g", 0, 0, 0.3525], ["Al", "1d", 0.5, 0.5, 0.5], ["Al", "2h", 0.5, 0.5, 0.2034]], "relaxed_in": "r²SCAN", "starting_structure": "a calculated one from the Alexandria database"}, "ground_state": {"method": "r²SCAN", "program": "our DFT code", "energy_above_hull_meV_per_atom": 17, "magnetic_order": "antiferromagnetic", "kind_of_order_is_decided_in_this_method": false}, "notes_on_the_results": {"notes": ["Within 1.5 eV of the Fermi level the density of states, per eV and atom and averaged over about 0.1 eV, is highest (0.85) at −0.55 eV. It stays above half of that from −1.13 to +0.33 eV. Within 1.5 eV of the Fermi level it is lowest (0.26) at +0.60 eV.", "The remaining notes are on the crystal's structure and ground state.", "The magnetic order is undecided, since the lowest states are too close to rank with confidence. Only some starts reach its moments, and DFT often gives such a metal moments that the real one lacks, so this one's may not be real."]}, "run_times": {"this_property": ["Our DFT code, r²SCAN single point with density of states, 3 runs (12 atoms, 1,792-point k-mesh for the density of states, spin-polarised): from 31 s (1,014 k-points) to 40 s (324 k-points) on 16 vCPUs (AMD EPYC), summing to 1.8 min."]}}